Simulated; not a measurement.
{"formula": "Ca4O3(OH)2", "space_group": "P-3m1", "property": "spin–orbit splittings at the band edges", "method": {"name": "r²SCAN with spin–orbit coupling", "program": "dft", "known_error": "In our tests on 11 semiconductors with no atom heavier than tellurium, r²SCAN's split-off energies were typically 5% under the measured ones (in Carrier and Wei, arXiv:cond-mat/0403409), while its gaps are usually too narrow, and its spin splittings have had only one test against measurement (Sakano et al., arXiv:1205.3005)."}, "notes": ["The bands, and so the gap, were made self-consistent with spin–orbit coupling, with no atom moved.", "The crystal has an inversion, which with time reversal keeps every level twofold, so no band's spins are split.", "The remaining notes are on the crystal's structure and ground state.", "The gap in r²SCAN+rVV10 is typically 20 to 30% too narrow, by our tests."], "structure": {"cell": {"a": 3.429, "c": 13.079}, "sites": [["Ca", "2c", 0, 0, 0.3146], ["Ca", "2d", "1/3", "2/3", 0.1046], ["O", "1a", 0, 0, 0], ["O", "2d", "1/3", "2/3", 0.4058], ["O", "2d", "1/3", "2/3", 0.7907], ["H", "2d", "1/3", "2/3", 0.4795]], "relaxed_in": "r²SCAN+rVV10", "starting_structure": "a calculated one, made by putting other elements into a structure from the Materials Project or the Crystallography Open Database and relaxing it with the learned potential PET-OMat"}, "values": {"r²SCAN_gap_without_the_coupling_eV": 4.65, "r²SCAN_gap_with_the_coupling_eV": 4.64, "valence_top_at": "Γ", "conduction_bottom_at": "M", "valence_spin_splitting_meV": 0, "valence_spin_splitting_coefficient_α_eV_Å": 0, "conduction_spin_splitting_meV": 0, "conduction_spin_splitting_coefficient_α_eV_Å": 0}, "ground_state": {"method": "r²SCAN+rVV10", "program": "dft", "energy_above_hull_meV_per_atom": 11, "magnetic_order": "none"}, "notes_on_the_results": {"notes": ["Without the coupling, neither edge is a threefold level that lies clear of the other bands, so no split-off energy is given."]}, "run_times": {"this_property": ["r²SCAN single point, 2 runs (11 atoms): 7 s (98 k-points) and 10 s (363 k-points) on 4 vCPUs (Intel Xeon).", "r²SCAN single point with band energies, 2 runs (11 atoms, 98 k-points): 10 s (bands at 11 k-points) and 17 s (bands at 70 k-points) on 4 vCPUs (Intel Xeon).", "r²SCAN+SOC single point with band energies (11 atoms, 98 k-points, with a search for the band edges over many further k-points): 7 s on 16 vCPUs (Intel Xeon).", "Together these used 4.8 vCPU-minutes."]}}